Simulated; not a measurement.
{"molecule": "(SiMe2OMe)2O", "what": "The cross section and rate for the ionisation of 1,3-dimethoxytetramethyldisiloxane by electrons, with its polarisability, in the gas", "formula": "C6H18O3Si2", "smiles": "CO[Si](C)(C)O[Si](C)(C)OC", "about": "Each species is calculated as one molecule in vacuum, in its lowest form found. Molecules are chosen to fill series, and some have never been made.", "series": ["The ions of siloxanes, in the gas"], "method": {"structure": "The lowest form found of the neutral, a singlet, from starts that the learned potential OrbMol-v2 proposed. It was relaxed in ωB97X-D3(BJ), in PySCF.", "cross_section": "The binary-encounter-Bethe (BEB) model of Kim and Rudd (Phys. Rev. A 50, 3954), a formula with no fitted constant, on the binding and kinetic energies of Hartree–Fock orbitals from PySCF 2.15.1. Those are in def2-TZVP. The level with the largest share (58%) of the orbital that ωB97X-D3(BJ)'s ion lacks is moved to ωB97M-V's vertical ionisation energy, as is any that lies above that, and the others keep Hartree–Fock's energies, which are often too deep. The rates depend strongly on those levels, so they're rougher than the peak. It's the total over all the ions that a collision gives, but leaves out excitation followed by autoionisation. Orbitals of like energies are listed together. Atoms beyond Ne have that basis uncontracted, and SBKJC core potentials, after Huo and Kim (Chem. Phys. Lett. 319, 576). Ionisation from those cores is left out.", "on_G₀W₀'s_levels": "The same sum, on ωB97X-D3(BJ)'s orbitals in that basis, with their binding energies from PySCF's G₀W₀ (density-fitted, by analytic continuation), and with no level moved. Each estimates a band of the photoelectron spectrum, without spin–orbit coupling, though beyond about 20 eV a real band often breaks up into satellites. Levels that DFT puts deeper than 40 eV only keep DFT's energies, and are marked so. A level's make-up is Löwdin's, in the free atoms' orbitals.", "dipole_and_polarisability": "ωB97M-V without its VV10 term, in PySCF, with all electrons in x2c-TZVPPall and diffuse functions. The polarisability is the electronic part alone, from the dipole in small static fields."}, "checks_against_measurements": ["On 13 measured peak cross sections of main-group molecules (etchants, CO2 and halides of Si, Ga, Ge and Sn), BEB on Hartree–Fock's levels is off by a mean of 1.54 Å² (20.6%), and it misses the limits that were set beforehand (20% in values, 50% in their differences, and 85% of those with the right sign). Its mean signed error is -9.8%, and its largest is 3.71 Å². Its differences between related molecules are 38% off, and 10 of the 11 that are clearly not zero have the right sign. On those 13, BEB on G₀W₀'s levels is off by 22.7%, and misses the limits too. On 7 more (alcohols, oxides of nitrogen and C2H2), which are too few to judge, the two are off by 12.5% and 20.6%, or 16.1% and 19.5% with a rough value for SiMe4.", "The rates, and the cross sections away from the peak, aren't checked.", "On 240 measured photoelectron bands up to 20 eV, of 50 small closed-shell molecules with no metal (matched in order), G₀W₀ is off by a mean of 0.24 eV (1.6%) and at most 1.0 eV, which passes the limit of 3% that was set beforehand. On 58 measured first bands of closed shells, many with heavy atoms, G₀W₀ is off by a mean of 0.15 eV (1.3%) and at most 0.5 eV, which passes the limit of 3% that was set beforehand. Radicals' aren't checked.", "On 16 measured polarisabilities (of hydrides, halides, three metallocenes and OsO4), ωB97M-V is off by a mean of 0.31 Å³ (3.6%), which passes the limit of 6% that was set beforehand, as do its trends. Its mean signed error is -2.2%, and its largest is 0.93 Å³. Its differences between related molecules are 11% off, and 23 of the 23 that are clearly not zero have the right sign."], "vertical_ionisation_energy_eV": {"ωB97M-V": 9.89, "PBE0-D3(BJ)": 9.32, "r²SCAN-D4": 8.89, "B2GP-PLYP-D3(BJ)": 10.13}, "Hartree–Fock_orbitals_[binding_eV,kinetic_eV,electrons]": [[11.2, 38.8, 2, "moved to the ionisation energy"], [11.5, 40.3, 2], [12.0, 51.0, 2], [12.5, 48.5, 2], [12.8, 45.0, 4], [13.6, 35.9, 2], [13.9, 38.8, 2], [14.4, 31.4, 2], [14.4, 38.8, 2], [14.6, 27.0, 6], [14.9, 27.1, 2], [15.2, 30.7, 2], [15.3, 24.8, 2], [15.6, 28.2, 2], [15.8, 35.7, 2], [16.7, 38.3, 6], [17.4, 34.1, 2], [17.8, 44.0, 2], [18.6, 41.3, 2], [20.2, 41.0, 2], [24.8, 39.6, 4], [25.2, 34.1, 4], [26.0, 31.3, 4], [35.7, 72.8, 2], [36.6, 67.7, 4], [305.4, 435.9, 12], [558.9, 794.3, 6]], "BEB_cross_section_Å²": {"10 eV": 0.0123, "12 eV": 0.295, "15 eV": 1.78, "20 eV": 7.27, "30 eV": 16.1, "50 eV": 23.9, "70 eV": 26.0, "100 eV": 25.7, "200 eV": 20.8, "500 eV": 12.4, "1000 eV": 7.54}, "its_peak": {"eV": 80, "Å²": 26.1}, "BEB_rate_coefficient_for_Maxwellian_electrons_m³_per_s": {"kT = 2 eV": {"value": 3e-16, "with_the_methods'_highest_and_lowest_ionisation_energies": [2.8e-16, 4e-16]}, "kT = 3 eV": {"value": 3.1e-15, "with_the_methods'_highest_and_lowest_ionisation_energies": [3e-15, 3.6e-15]}, "kT = 5 eV": {"value": 2.5e-14, "with_the_methods'_highest_and_lowest_ionisation_energies": [2.5e-14, 2.7e-14]}, "kT = 10 eV": {"value": 1.6e-13, "with_the_methods'_highest_and_lowest_ionisation_energies": [1.5e-13, 1.6e-13]}}, "on_G₀W₀'s_levels": {"G₀W₀_levels_[binding_eV,kinetic_eV,electrons,make-up]": [[10.3, 46.4, 2, "43% C 2p, 40% O 2p"], [10.4, 51.5, 2, "55% O 2p, 27% C 2p"], [10.8, 50.0, 2, "52% O 2p, 30% C 2p"], [11.1, 52.3, 2, "64% O 2p"], [11.5, 52.0, 2, "60% O 2p"], [11.7, 38.5, 2, "43% C 2p, 27% O 2p"], [12.6, 38.5, 2, "46% C 2p, 26% O 2p"], [12.7, 42.9, 2, "43% O 2p, 30% C 2p"], [13.1, 42.2, 2, "46% O 2p, 28% C 2p"], [13.4, 32.6, 2, "54% C 2p, 25% H 1s"], [13.8, 27.5, 6, "58% C 2p, 37% H 1s"], [14.1, 28.9, 4, "54% C 2p, 33% H 1s"], [14.4, 25.0, 2, "58% C 2p, 31% H 1s"], [14.6, 28.6, 4, "51% C 2p, 26% H 1s"], [15.1, 34.7, 2, "48% C 2p, 25% O 2p"], [15.5, 35.9, 4, "42% C 2p, 31% O 2p"], [15.9, 31.8, 2, "44% C 2p, 28% O 2p"], [16.3, 44.1, 2, "51% O 2p, 26% C 2p"], [17.0, 41.1, 2, "42% O 2p, 29% C 2p"], [18.2, 40.0, 2, "52% O 2p"], [22.1, 41.4, 4, "42% C 2s, 34% H 1s"], [22.3, 34.8, 4, "49% C 2s, 36% H 1s"], [22.9, 31.9, 4, "46% C 2s, 31% H 1s"], [30.1, 73.2, 2, "74% O 2s"], [31.2, 67.5, 4, "64% O 2s"], [279.5, 435.5, 12, "99% C 1s", "DFT's"], [522.5, 793.8, 6, "100% O 1s", "DFT's"]], "BEB_cross_section_Å²": {"12 eV": 0.534, "15 eV": 2.97, "20 eV": 9.65, "30 eV": 19.5, "50 eV": 27.8, "70 eV": 29.7, "100 eV": 29.1, "200 eV": 23.3, "500 eV": 13.7, "1000 eV": 8.34}, "its_peak": {"eV": 76, "Å²": 29.8}, "BEB_rate_coefficient_for_Maxwellian_electrons_m³_per_s": {"kT = 2 eV": 4.5e-16, "kT = 3 eV": 4.4e-15, "kT = 5 eV": 3.3e-14, "kT = 10 eV": 1.9e-13}, "agreement": "Its first level, at 10.30 eV, is 4% above ωB97M-V's vertical ionisation energy. Its peak is 14% above that on Hartree–Fock's levels, and its rate at kT = 3 eV is 42% above theirs."}, "in_ωB97M-V": {"dipole_moment_D": 0.59, "mean_polarisability_Å³": 19.4}, "atoms_in_ωB97X-D3(BJ)_Å": "C 0.000 0.000 0.000; O -0.588 0.413 -1.221; Si -0.371 1.910 -1.874; C -1.527 2.017 -3.317; C -0.686 3.231 -0.597; O 1.164 2.083 -2.426; Si 2.731 1.843 -2.017; C 3.143 2.698 -0.421; C 3.764 2.446 -3.440; O 2.991 0.238 -1.739; C 2.576 -0.759 -2.657; H 1.099 -0.055 -0.081; H -0.382 -1.002 0.248; H -0.264 0.682 0.828; H -2.575 1.931 -2.990; H -1.405 2.976 -3.844; H -1.325 1.205 -4.032; H -0.606 4.229 -1.057; H -1.694 3.135 -0.164; H 0.046 3.187 0.225; H 2.949 3.780 -0.493; H 2.539 2.295 0.408; H 4.204 2.556 -0.163; H 3.514 1.910 -4.369; H 4.837 2.303 -3.238; H 3.587 3.519 -3.618; H 2.968 -1.730 -2.318; H 2.963 -0.565 -3.673; H 1.475 -0.819 -2.705", "run_times": ["ωB97X-D3(BJ) relaxations of a neutral species, with its vibrations, and its single points in four functionals and with spin–orbit coupling, and its ions at that structure, its Hartree–Fock orbitals and its dipole in small fields, in PySCF (29 atoms): 2,111 s on 16 vCPUs (AMD EPYC).", "ωB97X-D3(BJ) single points of a neutral and its cation, with the neutral's Hartree–Fock orbitals and G0W0 levels, in PySCF (29 atoms): 337 s on 16 vCPUs (Intel Xeon)."]}